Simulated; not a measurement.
{"formula": "BaMgO2", "space_group": "P4/nmm", "property": "quasiparticle band gap", "method": {"name": "G₀W₀ from r²SCAN, without phonons or spin–orbit coupling, but for the values that name the coupling", "program": "dft", "known_error": "In our tests on 25 oxides such as SnO₂, CaO and LaAlO₃, G₀W₀ from r²SCAN missed 12 measured band gaps by 0.4 eV on average, either way, and lay 0.3 above 13 edges of absorption."}, "notes": ["For the gap with spin–orbit coupling, each band edge is moved as the coupling moves it in r²SCAN.", "Excitons absorb light below this gap: by some tens of meV in a covalent semiconductor, by up to several tenths of an eV in an oxide, and by 1 to 4 eV where molecular ions or separate groups, such as NO₂⁻ or VO₄³⁻, hold them.", "The DFT code gives the quasiparticle levels, and our own scripts extrapolate them in plane waves and k-points and interpolate them onto a denser mesh of k-points."], "caution": "Some of these results are doubtful; see the notes after them.", "structure": {"origin_choice": 2, "cell": {"a": 3.935, "c": 7.799}, "sites": [["Ba", "2c", 0.25, 0.25, 0.3227], ["Mg", "2c", 0.25, 0.25, 0.921], ["O", "2a", 0.75, 0.25, 0], ["O", "2c", 0.25, 0.25, 0.6609]], "relaxed_in": "r²SCAN", "starting_structure": "a calculated one from the Alexandria database"}, "values": {"band_gap_eV": 5.02, "gap_type": "indirect", "valence_top_at": "M", "conduction_bottom_at": "Γ", "least_direct_gap_eV": 5.19, "least_direct_gap_at": "Γ", "numerical_error_eV": 0.08, "quasiparticle_weight_at_valence_top": 0.76, "quasiparticle_weight_at_conduction_bottom": 0.85, "gap_between_the_same_states_in_r²SCAN_eV": 3.41, "gap_between_the_same_states_with_bare_exchange_eV": 12.4, "band_gap_with_spin_orbit_eV": 5.02, "least_direct_gap_with_spin_orbit_eV": 5.18}, "ground_state": {"method": "r²SCAN", "program": "dft", "energy_above_hull_meV_per_atom": 35, "band_gap_eV": 3.19, "magnetic_order": "none"}, "notes_on_the_results": {"notes": ["In r²SCAN the valence-band top is at A, where G₀W₀'s band is too near its own top to tell which is higher.", "G₀W₀ changes the order of the bands at the top's k-point: another state there starts 0.22 eV higher in r²SCAN, but G₀W₀ lowers it further.", "On 64 k-points, with the screening and the empty bands cut off at 100 eV, G₀W₀'s gap is an unconverged 4.41 eV. Extrapolating the mesh, from 32 and 64 points, changes that by +0.01 eV. Extrapolating the basis, by runs with harder PAW files and cutoffs of up to 400 eV on a coarser mesh, and by a remainder that is fitted to higher cutoffs in small cells, changes it by +0.60 eV. The numerical error is about ±0.08 eV, mostly from the basis.", "Spin–orbit coupling changes r²SCAN's gap by under 0.02 eV."]}, "run_times": {"this_property": ["G₀W₀@r²SCAN quasiparticle energies with their ground state, 5 runs (8 atoms): from 7 s (4 k-points, 306 bands, 100 eV screening cutoff) to 30 s (64 k-points, 306 bands, 100 eV screening cutoff) on 4 vCPUs (AMD EPYC), summing to 1.7 min.", "G₀W₀@r²SCAN quasiparticle energies with their ground state (8 atoms, 4 k-points, 2,226 bands, 400 eV screening cutoff): 27 s on 16 vCPUs (AMD EPYC).", "r²SCAN single point with band energies, 2 runs (8 atoms, 64 k-points): 5 s (bands at 1 k-point) and 6 s (bands at 8 k-points) on 4 vCPUs (AMD EPYC).", "r²SCAN+SOC single point with band energies (8 atoms, 64 k-points, with a search for the band edges over many further k-points): 8 s on 16 vCPUs (AMD EPYC).", "Together these used 17 vCPU-minutes."]}}